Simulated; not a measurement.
{"formula": "C10H11CrNO2", "space_group": "P2_1/m", "property": "band gap under pressure", "method": {"name": "r²SCAN+rVV10, from cells of slightly less and more volume with the shape and atoms relaxed, at 0 K", "program": "dft", "known_error": "In our tests of r²SCAN on nine mostly stiff crystals without moments, the gap's dE/d ln V was on average 1.0 eV from the measured one and its dE/dP 7 meV per GPa, though a soft crystal's error per GPa can be many times that."}, "notes": ["Its molecules, chains or layers are only weakly bound to one another, so the modulus, and any slope per GPa, is rough.", "The remaining notes are on the crystal's structure and ground state.", "In a crystal of molecules, the gap in r²SCAN+rVV10 was typically 35 to 45% narrower than by G₀W₀ in our tests."], "caution": "Some of these results are doubtful; see the notes after them.", "structure": {"cell": {"a": 5.677, "b": 10.385, "c": 8.344, "beta": 96.22}, "sites": [["N", "2e", 0.1816, 0.25, 0.4103], ["H", "2e", 0.5696, 0.25, 0.7843], ["H", "4f", 0.1583, 0.5402, 0.1462], ["H", "4f", 0.189, 0.0488, 0.423], ["H", "4f", 0.1729, 0.1294, 0.611], ["H", "4f", 0.2784, 0.1211, 0.9656], ["H", "4f", 0.4432, 0.1266, 0.5215], ["Cr", "2e", 0.874, 0.25, 0.0913], ["C", "2e", 0.0556, 0.25, 0.2719], ["C", "2e", 0.7551, 0.25, 0.8296], ["C", "4f", 0.129, 0.1817, 0.9264], ["C", "4f", 0.1018, 0.6393, 0.1324], ["C", "4f", 0.2506, 0.1309, 0.4969], ["C", "4f", 0.3164, 0.6316, 0.8302], ["O", "4f", 0.4375, 0.5561, 0.7761]], "relaxed_in": "r²SCAN+rVV10", "starting_structure": "a measured one from the Crystallography Open Database"}, "values": {"gap_slope_with_pressure_meV_per_GPa": 21.9, "gap_slope_with_log_volume_eV": -0.27, "least_direct_gap_slope_with_log_volume_eV": -0.28, "hydrostatic_bulk_modulus_GPa": 12.3}, "ground_state": {"method": "r²SCAN+rVV10", "program": "dft", "energy_above_hull_meV_per_atom": 326, "band_gap_eV": 3.06, "magnetic_order": "none"}, "notes_on_the_results": {"notes": ["With 2% less and more volume (steps of 0.02 in ln V), and the shape and atoms relaxed, the pressure changes by +0.27 and −0.22 GPa, which is a bulk modulus of 12.3 GPa. Each 1% of volume changes a by 0.44%, b by 0.38% and c by 0.20%, and the angles too.", "The r²SCAN+rVV10 gap changes by +6 meV when squeezed and by −5 meV when stretched, so dE/d ln V is −0.27 eV and dE/dP is 21.9 meV per GPa.", "The gap stays direct, so the least direct gap has nearly the same slope.", "A slope of under 1 eV in the volume is within the method's error, so even its sign is unsure.", "The remaining notes are on the crystal's structure and ground state.", "Its volume ends 8% smaller than in the measured structure from which it began. The calculation leaves out thermal and zero-point expansion."]}, "run_times": {"this_property": ["r²SCAN+rVV10 relaxation in a fixed cell, 9 runs (50 atoms, 84 k-points): from 21 s (1 step) to 2.5 min (8 steps) on 16 vCPUs, summing to 8.3 min.", "r²SCAN+rVV10 single point with band energies, 3 runs (50 atoms, 24 k-points, bands at 73 k-points): 15 to 21 s each on 16 vCPUs (Intel Xeon), summing to 56 s.", "Together these used 2.5 vCPU-hours."]}}